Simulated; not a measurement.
{"formula": "MgZn3O4", "space_group": "Cm", "property": "point defect", "of": {"defect": "Zn on Mg's site"}, "method": {"name": "HSE06 supercell at one k-point, with the atoms held where r²SCAN left them after a search in PBEsol, and corrected for its size", "program": "VASP 6.6.1, with our DFT code for the band gap and the permittivities, and pydefect 0.10.1 for the correction", "known_error": "This sort of defect wasn't checked systematically, but donors' levels deeper than 0.1 eV were 0.3 eV from measured ones on average, and anion vacancies' 0.5 eV."}, "notes": ["Charges from +2 to −2 were calculated, in a supercell of 72 atoms whose images lie 9.8 Å apart. There, at one mean-value k-point, away from Γ, VASP relaxed 15 defect structures with PBEsol, and then, with r²SCAN, the best at each charge that the defect held. A relaxation stops, often at its first step in the second functional, once it is predicted to gain under 4 meV more in the first or 8 meV in the second, and that gain is counted. One that runs out of steps may have up to 50 meV left. The size correction (after Kumagai and Oba) uses a static permittivity of 7.6 to 8.6 by axis.", "VASP then ran HSE06 on one of the defect's structures and on the perfect cell, with the atoms held. Those are the states that were stable in r²SCAN or might become so, and the hybrid hasn't tested any other charge. The valence-band top is the perfect cell's highest level, moved by r²SCAN's step from its k-point to the true top, and the gap of 3.1 eV is HSE06's by our DFT code.", "An electron that might trap itself beside it wasn't sought. Only the nearest neighbours are listed, so longer bonds may be left out.", "The remaining notes are on the crystal's structure and ground state.", "The gap of an oxide of Zn, Cd, In or tetravalent Sn in r²SCAN is often half the real one."], "caution": "Some of these results are doubtful; see the notes after them.", "values": {"host_band_gap_eV": 3.08, "stable_charges": [0], "transition_levels": []}, "structure": {"cell": {"a": 11.784, "b": 3.25, "c": 5.609, "beta": 118.43}, "sites": [["Mg", "2a", 0, 0, 0], ["Zn", "2a", 0.2474, 0, 0.9094], ["Zn", "2a", 0.4985, 0, 0.495], ["Zn", "2a", 0.7481, 0, 0.4147], ["O", "2a", 0.0565, 0, 0.7219], ["O", "2a", 0.3064, 0, 0.3042], ["O", "2a", 0.5571, 0, 0.2204], ["O", "2a", 0.8096, 0, 0.8084]], "relaxed_in": "r²SCAN", "starting_structure": "a calculated one from the Materials Project"}, "ground_state": {"method": "r²SCAN", "program": "our DFT code", "energy_above_hull_meV_per_atom": 25, "magnetic_order": "none"}, "notes_on_the_results": {"notes": ["The defect is neutral at every Fermi level, with no level found in the gap. No positive state was found to be stable in the gap. No negative state was found to be stable in the gap.", "Counting from the valence-band top, the study from r²SCAN's energies, in the same gap, has no level in the gap.", "At a charge of 0, it has 4 O at 1.97 Å, where Mg had 4 O at 1.96 Å.", "HSE06 often makes so wide a gap too narrow, by a few tenths of an eV or, in the widest, by over 2 eV, so levels may lie further from one edge or both than is given, and one just inside the true gap may be missed."]}, "run_times": {"this_property": ["Our DFT code, r²SCAN single point (8 atoms, 96 k-points): 5 s on 4 vCPUs (AMD EPYC 9R45).", "Our DFT code, HSE06 single point with band energies (8 atoms, 108 k-points, bands at 1 k-point): 26 s on 16 vCPUs (AMD EPYC).", "Our DFT code, r²SCAN single point with band energies (8 atoms, 225 k-points, bands at 4 k-points): 7 s on 4 vCPUs (Intel Xeon 6975P-C).", "Our DFT code, r²SCAN DFPT Γ-point phonons, permittivity and Born charges with their ground state (8 atoms, 160 k-points, further k-points of its own for the field's response): 1.8 min on 4 vCPUs (AMD EPYC 9R45).", "pydefect, finite-size charge corrections, 16 runs: 2 to 4 s each on 4 vCPUs (AMD EPYC), summing to 45 s.", "Its runs, timed or not, include those on the perfect crystal, and the semilocal search for the defect's structures."]}}